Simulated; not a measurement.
{"formula": "CaLaB12", "space_group": "P4/mmm", "property": "relaxed structure and formation energy", "method": {"name": "r²SCAN", "program": "dft", "known_error": "On alloys and other crystals with few anions or none in our tests, it missed measured formation enthalpies by 0.05 eV per atom and volumes by 1.5% on average. Its competing phases and elements may have used one too. Put on one zero, their energies agreed within 0.13 meV per atom in nine of ten, but about one magnetic run in fifty ended in another state."}, "notes": ["A learned potential took the relaxation's first steps, and DFT finished it. No distortion of lower symmetry was looked for, except any that an order of spins or orbitals brings, so the crystal may be unstable against one.", "The hull is built from a list of measured and predicted phases of these elements, in the same method. Most of those were relaxed by a learned potential and then loosely by DFT, which in a few left the potential's cell as it was.", "The states at the Fermi level are averaged over about 0.1 eV.", "A label such as B1 counts that element's sites, in the structure's order.", "Our list of phases has no other structure of this formula, so none was compared."], "structure": {"cell": {"a": 4.143, "c": 8.29}, "sites": [["Ca", "1a", 0, 0, 0], ["La", "1b", 0, 0, 0.5], ["B", "2h", 0.5, 0.5, 0.1], ["B", "2h", 0.5, 0.5, 0.3991], ["B", "8t", 0.2008, 0.5, 0.2488]], "relaxed_in": "r²SCAN", "before_relaxation": {"source": "a calculated one, made by putting other elements into a structure from the Materials Project or the Crystallography Open Database and relaxing it with the learned potential PET-OMat", "space_group": "P4/mmm", "cell": {"a": 4.15, "c": 8.305}, "sites": [["Ca", "1a", 0, 0, 0], ["La", "1b", 0, 0, 0.5], ["B", "2h", 0.5, 0.5, 0.1], ["B", "2h", 0.5, 0.5, 0.3994], ["B", "8t", 0.2006, 0.5, 0.2492]]}}, "values": {"formation_energy_eV_per_atom": -0.554, "energy_above_hull_meV_per_atom": 1, "cohesive_energy_eV_per_atom": 6.29, "band_gap_eV": 0.0, "states_at_fermi_level_per_eV_per_atom": 0.08, "unenhanced_sommerfeld_coefficient_mJ_per_K2_per_mol_of_atoms": 0.18, "density_g_per_cm3": 3.6, "volume_Å3_per_atom": 10.16, "magnetic_order": "none", "dimensions_of_bonding": 3, "is_polar": false, "nearest_neighbours_Å": {"B–B": 1.66, "Ca–B": 3.04, "La–B": 3.05}, "neighbours": {"Ca": "24 B at 3.04 Å", "La": "24 B at 3.05 Å", "B1": "5 B (1 at 1.66 and 4 at 1.75 Å) and 4 Ca at 3.04 Å", "B2": "5 B (1 at 1.67 and 4 at 1.76 Å) and 4 La at 3.05 Å", "B3": "5 B (1 at 1.66, 3 at 1.75 and 1 at 1.76 Å), 2 Ca at 3.04 Å and 2 La at 3.05 Å"}, "lowest_mixture_of_other_formulas": [{"formula": "Ca3LaB24", "space_group": "Cmmm", "share_of_atoms": 0.667, "formation_energy_eV_per_atom": -0.518, "structure_is_by_analogy": true}, {"formula": "LaB6", "space_group": "Pm-3m", "share_of_atoms": 0.333, "formation_energy_eV_per_atom": -0.628, "structure_is_from": "the Materials Project"}], "energy_above_that_mixture_meV_per_atom": 1}, "notes_on_the_results": {"notes": ["The formation energy is relative to fcc Ca, double hcp La and α-rhombohedral B.", "The relaxed crystal is itself among the listed phases, one built by analogy with a form of CaSmB₁₂.", "No moments survive from a start with parallel spins."]}, "run_times": {"relaxation_and_ground_state": ["The learned potential PET-MAD, first guess at the structure, which DFT may not use (14 atoms): 8 s on 4 vCPUs (Intel Xeon).", "r²SCAN single point, 4 runs (14 atoms): from 6 s (216 k-points, light settings) to 15 s (576 k-points) on 4 vCPUs (AMD EPYC), summing to 38 s.", "r²SCAN relaxation (14 atoms, 294 k-points, 5 steps): 9 s on 16 vCPUs (AMD EPYC).", "r²SCAN single point with band energies (14 atoms, 294 k-points, bands at 160 k-points): 9 s on 16 vCPUs (AMD EPYC).", "Together these used 7.9 vCPU-minutes."]}}